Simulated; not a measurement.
{"property": "how strain changes a point defect's energies", "host": "zinc-blende ZnTe", "formula": "ZnTe", "defect": "Al on a site of Zn paired with Al on a site of Zn", "symbol": "Al_Zn–Al_Zn", "method": "Plane-wave PAW DFT, in a supercell of 256 sites with one k-point away from Γ, Gaussian smearing of 0.01 eV and no symmetry, at 0 K and without vibrations, dispersion or spin–orbit coupling. Each charge starts from its own lowest site, structure and spin, which a search of many sites, rebonded shapes and random moves had found in r²SCAN and HSE06, without strain and with an older build. HSE06 relaxed the atoms to 0.005 eV/Å without strain, and to 0.01 at each strain of the series. DD-r²SCAN and r²SCAN each moved the atoms again, without strain. Each method has its own lattice and elastic constants, and its cutoff's middle is 390 eV in HSE06, 450 eV in DD-r²SCAN and 450 eV in r²SCAN. DD-r²SCAN is a dielectric-dependent global hybrid on r²SCAN, whose 12.7% of exact exchange is the inverse of r²SCAN's optical permittivity. G₀W₀ gives only the slope of the host's gap, on r²SCAN's orbitals and lattice and among 6×6×6 k-points. Each relaxed cell was searched for lower electronic states. A strained one starts from the unstrained structure and magnetic order, so another form may come lower under strain. Dipoles come from the stress less the perfect supercell's, averaged over the defect's own symmetry. Charged formation energies have Kumagai and Oba's correction, with r²SCAN's static permittivity and its slope in the strain. Their dipoles take the band edge's own slope, in place of the program's estimated offset.", "known_error": "Against measurements, and as a share of their mean size, HSE06 missed the volumes of 12 dopants in Si, Ge, GaAs and diamond by 20% on average, the pressure shifts of 16 levels in Si, Ge, GaAs and InP by 19%, and the traceless dipoles of 6 defects in Si and diamond by 26%, with every clear sign right. Most of those levels' shifts are largely the band's own. No other host was checked, and so no oxide or nitride.", "definitions": "Strain and stress are positive in tension. The conventional cell's a lies along x and its b in the plane of x and y, and tensors are listed as xx, yy, zz, yz, xz and xy. The elastic dipole is minus the formation energy's slope in the strain, with the atoms' chemical potentials fixed. The relaxation volume is that energy's slope in the pressure, where 1 Å³ is 6.24 meV/GPa. It's the crystal's change of volume at a fixed number of sites. An atom's listed neighbours are only its nearest, and may leave out bonds that are over about a tenth longer. A charged defect's values depend on where its electrons go, and have the Fermi level tied to the valence band's top unless they name the conduction band. Where a strain splits either edge, dipoles and slopes take its mean, while the series takes the highest valence state and the lowest conduction one. Under biaxial strain the crystal is a film on the named plane with a free face, and under uniaxial stress a bar along the named direction with free sides, both by linear elasticity. Slopes are for the printed orientation under each equivalent plane or direction. The series takes at each sign the one that lowers the energy most, as if the defect could turn. Each charge is oriented and turned by itself, so the difference of two charges' printed slopes needn't be a level's.", "notes": ["At the charge +2: In the search this pair lay above its separated parts at every Fermi level, so it isn't bound, and would last only while they can't move."], "host_crystal": {"space_group": "F-43m", "a_b_c_Å": {"HSE06": [6.146, 6.146, 6.146], "DD-r²SCAN": [6.111, 6.111, 6.111], "r²SCAN": [6.114, 6.114, 6.114]}, "volume_per_atom_Å3": {"HSE06": 29.02, "DD-r²SCAN": 28.53, "r²SCAN": 28.57}, "bulk_modulus_GPa": {"HSE06": 48, "DD-r²SCAN": 51, "r²SCAN": 50}, "elastic_constants_in_HSE06_GPa": {"C11": 69, "C12": 37, "C44": 32}, "band_gap_eV": {"HSE06": 2.16, "DD-r²SCAN": 2.5, "r²SCAN": 1.8}, "gap_under_pressure_meV_per_GPa": {"HSE06": 109.3, "DD-r²SCAN": 105.4, "r²SCAN": 101.0, "G₀W₀": 112.7}, "dipole_to_add_per_unit_charge_for_the_conduction_band_in_HSE06_eV": [5.2, 5.2, 5.2, 0.0, 0.0, 0.0]}, "states": [{"charge": 2, "net_spin_μB": 0, "structure_in_HSE06": {"point_group_within_0.04_Å": "mm2", "in_words": "One Al has 4 Te at 2.63 to 2.69 Å, and lies on a site of Zn, which in the perfect crystal has 4 neighbours at a mean 2.66 Å. A second has the same distances.", "nearest_atoms_Å": ["Al 0.00 1.55 -1.55", "Al 0.00 -1.55 1.55", "Te -1.49 -3.08 0.01", "Te -1.49 3.08 -0.01", "Te 1.56 -3.05 3.05", "Te -1.49 -0.01 3.08", "Te -1.49 0.01 -3.08", "Te 1.56 3.05 -3.05", "Te 1.56 0.00 0.00"]}, "Bader_charges_and_volumes_in_HSE06": "Al +1.99 e and 8.7 Å³; Al +1.99 e and 8.7 Å³; the perfect host's Te -0.64 e and 41.0 Å³; the perfect host's Zn +0.64 e and 17.0 Å³", "elastic_dipole_eV": {"HSE06": [4.2, 4.1, 4.1, 0.1, 0.0, 0.0], "DD-r²SCAN": [4.9, 4.8, 4.8, 0.1, 0.0, 0.0], "r²SCAN": [5.1, 5.0, 5.0, 0.1, 0.0, 0.0]}, "relaxation_volume_Å3": {"HSE06": 13.9, "DD-r²SCAN": 15.3, "r²SCAN": 16.4}, "relaxation_volume_with_the_Fermi_level_at_the_conduction_band_Å3": {"HSE06": 49.0, "DD-r²SCAN": 49.0, "r²SCAN": 48.7}, "slopes_of_the_formation_energy": {"meV_per_%_of_biaxial_strain": {"(0 0 1), (0 1 0)": {"HSE06": -39, "DD-r²SCAN": -45, "r²SCAN": -47}, "(1 0 0)": {"HSE06": -36, "DD-r²SCAN": -43, "r²SCAN": -45}}, "meV_per_%_of_strain_under_uniaxial_stress": {"[1 1 0], [1 -1 0], [1 0 -1], [0 1 1], [1 0 1]": {"HSE06": -19, "DD-r²SCAN": -22, "r²SCAN": -23}, "[0 1 -1]": {"HSE06": -17, "DD-r²SCAN": -21, "r²SCAN": -22}}}}, {"charge": 0, "net_spin_μB": 0, "structure_in_HSE06": {"point_group_within_0.04_Å": "m", "in_words": "One Al lies between the sites, with 1 Al at 2.56 Å and 3 Te at 2.67 to 2.77 Å. One Al has 1 Al at 2.56 Å, 3 Te at 2.66 to 2.72 Å and 1 Te at 3.06 Å, and lies 0.68 Å from a site of Zn, which in the perfect crystal has 4 neighbours at a mean 2.66 Å. A site of Zn, which in the perfect crystal has 4 neighbours at a mean 2.66 Å, is empty, with 1 Te at 2.48 Å and 3 Te at 2.73 to 2.79 Å from its middle.", "nearest_atoms_Å": ["Al -0.30 -0.30 0.42", "Al 1.48 1.48 -0.03", "Te -2.62 -2.62 -1.83", "Te 0.40 -2.75 1.19", "Te 3.53 0.31 1.20", "Te -2.75 0.40 1.19", "Te 0.31 3.53 1.20", "Te 0.33 0.32 -2.20", "Te 3.26 3.26 -1.76"]}, "Bader_charges_and_volumes_in_HSE06": "Al +0.90 e and 15.9 Å³; Al +1.83 e and 9.4 Å³", "elastic_dipole_eV": {"HSE06": [1.3, 1.3, 2.9, 1.5, 1.5, -0.7], "DD-r²SCAN": [1.9, 1.9, 3.7, 1.6, 1.6, -0.7], "r²SCAN": [2.1, 2.1, 3.8, 1.7, 1.7, -0.8]}, "relaxation_volume_Å3": {"HSE06": 6.1, "DD-r²SCAN": 7.9, "r²SCAN": 8.4}, "slopes_of_the_formation_energy": {"meV_per_%_of_biaxial_strain": {"(0 0 1)": {"HSE06": 5, "DD-r²SCAN": 1, "r²SCAN": 0}, "(0 1 0), (1 0 0)": {"HSE06": -28, "DD-r²SCAN": -35, "r²SCAN": -36}}, "meV_per_%_of_strain_under_uniaxial_stress": {"[1 1 0]": {"HSE06": 9, "DD-r²SCAN": 8, "r²SCAN": 8}, "[1 -1 0]": {"HSE06": -4, "DD-r²SCAN": -7, "r²SCAN": -8}, "[1 0 -1], [0 1 -1]": {"HSE06": 2, "DD-r²SCAN": -1, "r²SCAN": -1}, "[0 1 1], [1 0 1]": {"HSE06": -29, "DD-r²SCAN": -34, "r²SCAN": -35}}}}], "levels": [{"transition": "(+2/0)", "above_the_valence_band_eV": {"HSE06": 1.75, "DD-r²SCAN": 1.83, "r²SCAN": 1.44}, "growth_of_its_distance_from_the_valence_band_meV_per_GPa": {"HSE06": -24, "DD-r²SCAN": -23, "r²SCAN": -25}, "growth_of_its_distance_from_the_conduction_band_meV_per_GPa": {"HSE06": 134, "DD-r²SCAN": 128, "r²SCAN": 126}}], "agreement_of_the_methods": "Each of the defect's volumes and slopes has 3 methods. Of the 13 that aren't close to zero, they agree on every sign, and their range is a median 18% of the largest size. They agree on the order of the charges' volumes.", "series_in_HSE06": {"hydrostatic_pressure": {"volume_change_%": [-1.5, 0.0, 1.5], "pressure_GPa": [0.74, 0.0, -0.69], "band_gap_eV": [2.234, 2.156, 2.078], "charge_+2": {"change_in_formation_energy_meV": [64, 0, -62], "the_same_at_the_conduction_band_meV": [220, 0, -217], "mean_distance_from_Al_to_its_4_nearest_Te_Å": [2.637, 2.647, 2.657]}, "charge_0": {"change_in_formation_energy_meV": [25, 0, -30], "mean_distance_from_Al_to_its_1_nearest_Al_Å": [2.558, 2.557, 2.551]}, "(+2/0)_above_the_valence_band_eV": [1.733, 1.753, 1.769]}, "biaxial_strain_on_(0 0 1)_unless_another_is_named": {"strain_%": [-2.0, -1.0, 0.0, 1.0, 2.0], "stress_GPa": [-1.41, -0.68, 0.0, 0.64, 1.24], "volume_change_per_unit_strain": 0.93, "band_gap_eV": [2.187, 2.174, 2.156, 2.055, 1.957], "rise_of_the_valence_top_beyond_its_mean_slope_meV": [60, 29, 0, 51, 98], "what_spin–orbit_coupling_would_add_to_that_rise_meV": [3, 2, 0, -24, -44], "charge_+2": {"plane": ["(1 0 0)", "(1 0 0)", null, "(0 0 1)", "(0 0 1)"], "change_in_formation_energy_meV": [194, 94, 0, 63, 116], "the_same_at_the_conduction_band_meV": [256, 130, 0, -139, -281], "mean_distance_from_Al_to_its_4_nearest_Te_Å": [2.634, 2.64, 2.647, 2.653, 2.659]}, "charge_0": {"plane": ["(0 0 1)", "(0 0 1)", null, "(0 1 0)", "(0 1 0)"], "change_in_formation_energy_meV": [-18, -7, 0, -29, -59], "mean_distance_from_Al_to_its_1_nearest_Al_Å": [2.546, 2.554, 2.557, 2.556, 2.554]}, "(+2/0)_above_the_valence_band_eV": [1.647, 1.703, 1.753, 1.707, 1.666]}, "uniaxial_stress_along_[1 1 0]_unless_another_is_named": {"strain_%": [-1.0, 0.0, 1.0], "stress_GPa": [-0.66, 0.0, 0.64], "volume_change_per_unit_strain": 0.46, "band_gap_eV": [2.129, 2.156, 2.106], "rise_of_the_valence_top_beyond_its_mean_slope_meV": [48, 0, 25], "what_spin–orbit_coupling_would_add_to_that_rise_meV": [-22, 0, -2], "charge_+2": {"direction": ["[0 1 -1]", null, "[1 1 0]"], "change_in_formation_energy_meV": [114, 0, 30], "the_same_at_the_conduction_band_meV": [61, 0, -69], "mean_distance_from_Al_to_its_4_nearest_Te_Å": [2.644, 2.647, 2.65]}, "charge_0": {"direction": ["[1 1 0]", null, "[0 1 1]"], "change_in_formation_energy_meV": [-12, 0, -32], "mean_distance_from_Al_to_its_1_nearest_Al_Å": [2.558, 2.557, 2.56]}, "(+2/0)_above_the_valence_band_eV": [1.69, 1.753, 1.722]}}, "run_times": ["HSE06 relaxation and search for lower states of the perfect supercell, in the DFT code (256 atoms): 110 s on one H100.", "HSE06 relaxation and search for lower states, in the DFT code, 2 runs (256 atoms): 118 to 128 s each on one H100.", "HSE06 relaxations and searches for lower states under strain of the perfect supercell, in the DFT code, 7 runs (256 atoms): 213 to 430 s each on one H100.", "HSE06 relaxations and searches for lower states under strain, in the DFT code, 2 runs (256 atoms): 851 to 940 s each on one H100.", "DD-r²SCAN relaxation and search for lower states of the perfect supercell, in the DFT code (256 atoms): 155 s on one H100.", "DD-r²SCAN relaxation and search for lower states, in the DFT code, 2 runs (256 atoms): 159 to 164 s each on one H100.", "r²SCAN relaxation and search for lower states of the perfect supercell, in the DFT code (256 atoms): 494 s on 32 vCPUs (AMD EPYC).", "r²SCAN relaxation and search for lower states, in the DFT code, 2 runs (256 atoms): 565 to 858 s each on 32 vCPUs (AMD EPYC 9755, Intel Xeon 6975P-C)."]}